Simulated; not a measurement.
{"material": "Cu(001) on CaO(110) (rock salt structure)", "family": "metal films on oxides and halides", "design": {"metal": "Cu(001)", "substrate": "CaO(110)"}, "interface": "Cu(001) on CaO(110) (rock salt structure)", "metal_structure": "fcc", "model": "A clean film on a clean face, at 0 K. It is strained to a common cell with at least six of its atoms to a layer, and never to a smaller one or a multiple of that, even where the two lattices match, so it usually meets the face at many different sites. The work of adhesion is the work to part them, or twice the metal's surface energy if that is less. The contact angle follows from it by the Young–Dupré equation.", "method": "r²SCAN+rVV10 with PAW at 450 eV, in the DFT code. The learned potential PET-MAD searched for the face's reconstruction and the film's placing, and DFT relaxed the lowest that it found, with the ceramic's lower half held and the film's outer layers rigid. There is no dipole correction. Each material's crystal and surface energy, and an insulator's band edges, were calculated once beforehand, and aren't among this design's timed runs.", "check_against_measurements": {"summary": "The work of adhesion was compared with published wetting, mostly read at second hand (Harding 1970, Ogino 1973, Li 1992, Gladkikh 2015, and others). Nearly all is of liquid drops, whose works were divided by 0.78, the median ratio of the liquids' measured tensions to the calculated surface energies. On 46 pairs, changes were 0.73 J/m² off, against 0.84 for predicting none, but changes of substrate alone were no better than predicting none, and Fe, Co and Ni on silica came out about 1 J/m² too low. So the least change is supported only for a change of metal. A single contact angle, fitted to all pairs, does better, at 0.60. Pairs that reacted in the laboratory were left out, though some are allowed here, such as Ti on MgO. The angle was not scored, and the height and the barrier are unchecked. Three pairs that were found later, on Y₂O₃ and BaTiO₃, were missed by 0.4 to 0.6 J/m², and leave those figures nearly as they are. Only 16 of the listed crystals were compared, so the rest are unchecked, as are films of Sb, Bi and compounds.", "properties": {"work of adhesion": {"bar": "missed, with an error in a change of 0.73 J/m² where at most 0.45 was allowed, and 73% of signs right where 80% were needed", "least_change_taken_as_resolved": "0.8 J/m²"}}, "failed": {"a work of adhesion's change between two substrates": "an error in a change of 0.68 J/m², against a bar of 0.45 and 0.60 for predicting no change"}}, "caution": "Some of these results are doubtful; see the notes after them.", "work_of_adhesion_J_per_m2": 1.66, "work_to_part_J_per_m2": 1.66, "work_to_part_before_sides_relax_J_per_m2": 2.02, "work_to_part_by_PET_MAD_J_per_m2": 1.36, "given_back_as_sides_relax_J_per_m2": {"film": 0.33, "ceramic": 0.03}, "contact_angle_degrees": 100, "metal_surface_energy_J_per_m2": 2.02, "ceramic_surface_energy_mean_of_both_faces_J_per_m2": 1.89, "first_layer_above_highest_ceramic_atom_angstrom": 2.27, "first_layer_to_nearest_ceramic_atom": {"Cu–Ca": {"least_angstrom": 2.68, "mean_angstrom": 3.02, "film_atoms": 8, "film_atoms_near_the_least": 4, "near_means_within_angstrom": 0.35}, "Cu–O": {"least_angstrom": 1.99, "mean_angstrom": 2.93, "film_atoms": 8, "film_atoms_near_the_least": 3, "near_means_within_angstrom": 0.35}}, "in_the_top_angstrom_of_a_cell_of_the_bare_face": "1 Ca and 1 O", "area_angstrom2": 48.5, "film_principal_strains": [0.0067, -0.0509], "angle_as_laid_between_film_shortest_in_plane_bond_and_face_shortest_repeat_degrees": 0.0, "k_mesh": [5, 3, 1], "electron_barrier_with_HSE06_edges_eV": 2.15, "ceramic_HSE06_gap_on_its_mesh_eV": 5.31, "barrier_range_over_the_middle_atoms_eV": 0.6, "barrier_definition": "The bulk's HSE06 conduction edge, lined up on the electrostatic potential at the slab's middle atoms, less the slab's r²SCAN+rVV10 Fermi level. The range is the span of those atoms' line-ups. That span is between single sites of a thin, relaxed slab, and isn't the mean's error. In 173 test designs the innermost atoms alone moved the mean by at most about 0.25 eV.", "bulk_HSE06_and_r2SCAN_edges_seconds_on_16_CPUs": 8, "structure_relaxed_by_PET_MAD": {"cell_angstrom": [[0.0, 4.78, 0.0], [-10.139, 0.0, 0.0], [0.0, 0.0, 25.52]], "elements": ["Ca", "Ca", "Ca", "O", "O", "O", "Ca", "Ca", "Ca", "O", "O", "O", "Ca", "Ca", "Ca", "O", "O", "O", "Ca", "Ca", "Ca", "O", "O", "O", "Ca", "Ca", "Ca", "O", "O", "O", "Cu", "Cu", "Cu", "Cu", "Cu", "Cu", "Cu", "Cu", "Cu", "Cu", "Cu", "Cu", "Cu", "Cu", "Cu", "Cu", "Cu", "Cu", "Cu", "Cu", "Cu", "Cu", "Cu", "Cu", "Cu", "Cu", "Cu", "Cu", "Cu", "Cu", "Cu", "Cu"], "positions_angstrom": [[-5.073, 2.391, 5.5], [-1.693, 2.391, 5.5], [-8.452, 2.391, 5.5], [-5.069, 4.779, 5.531], [-1.689, 4.779, 5.531], [-8.449, 4.779, 5.531], [-6.759, 4.778, 7.042], [-3.379, 4.778, 7.042], [-10.138, 4.778, 7.042], [-6.76, 2.39, 7.043], [-3.38, 2.39, 7.043], [-0.001, 2.39, 7.043], [-5.07, 2.39, 8.796], [-1.69, 2.39, 8.796], [-8.45, 2.39, 8.796], [-5.07, 0.0, 8.796], [-1.69, 0.0, 8.796], [-8.45, 0.0, 8.796], [-6.758, 0.001, 10.528], [-3.374, 0.001, 10.499], [-10.142, 0.001, 10.502], [-6.761, 2.392, 10.524], [-3.383, 2.392, 10.495], [0.006, 2.392, 10.499], [-5.054, 2.39, 12.104], [-1.688, 2.39, 12.088], [-8.46, 2.39, 12.109], [-5.037, 4.782, 12.123], [-1.69, 4.782, 12.082], [-8.481, 4.781, 12.141], [-9.244, 4.777, 14.071], [-6.794, 4.777, 14.222], [-4.339, 4.779, 14.072], [-11.852, 4.78, 14.081], [-8.028, 7.17, 14.763], [-5.558, 7.17, 14.756], [-3.026, 7.174, 14.645], [-10.553, 7.173, 14.65], [-9.349, 5.943, 16.38], [-6.79, 5.946, 16.439], [-4.234, 5.943, 16.375], [-1.723, 5.951, 16.343], [-9.344, 3.618, 16.382], [-6.788, 3.614, 16.44], [-4.233, 3.616, 16.378], [-1.72, 3.612, 16.346], [-8.057, 4.781, 18.24], [-5.522, 4.781, 18.24], [-2.988, 4.781, 18.24], [-10.592, 4.781, 18.24], [-8.057, 7.17, 18.24], [-5.522, 7.17, 18.24], [-2.988, 7.17, 18.24], [-10.592, 7.17, 18.24], [-9.325, 5.976, 20.02], [-6.79, 5.976, 20.02], [-4.255, 5.976, 20.02], [-1.72, 5.976, 20.02], [-9.325, 3.586, 20.02], [-6.79, 3.586, 20.02], [-4.255, 3.586, 20.02], [-1.72, 3.586, 20.02]]}, "structure_relaxed_by_DFT": {"cell_angstrom": [[0.0, 4.78, 0.0], [-10.139, 0.0, 0.0], [0.0, 0.0, 25.52]], "elements": ["Ca", "Ca", "Ca", "O", "O", "O", "Ca", "Ca", "Ca", "O", "O", "O", "Ca", "Ca", "Ca", "O", "O", "O", "Ca", "Ca", "Ca", "O", "O", "O", "Ca", "Ca", "Ca", "O", "O", "O", "Cu", "Cu", "Cu", "Cu", "Cu", "Cu", "Cu", "Cu", "Cu", "Cu", "Cu", "Cu", "Cu", "Cu", "Cu", "Cu", "Cu", "Cu", "Cu", "Cu", "Cu", "Cu", "Cu", "Cu", "Cu", "Cu", "Cu", "Cu", "Cu", "Cu", "Cu", "Cu"], "positions_angstrom": [[-5.073, 2.391, 5.5], [-1.693, 2.391, 5.5], [-8.452, 2.391, 5.5], [-5.069, 4.779, 5.531], [-1.689, 4.779, 5.531], [-8.449, 4.779, 5.531], [-6.759, 4.778, 7.042], [-3.379, 4.778, 7.042], [-10.138, 4.778, 7.042], [-6.76, 2.39, 7.043], [-3.38, 2.39, 7.043], [-0.001, 2.39, 7.043], [-5.07, 2.39, 8.796], [-1.69, 2.39, 8.796], [-8.45, 2.39, 8.796], [-5.07, 0.0, 8.796], [-1.69, 0.0, 8.796], [-8.45, 0.0, 8.796], [-6.761, 0.0, 10.518], [-3.377, 0.0, 10.488], [-10.145, 0.0, 10.489], [-6.761, 2.39, 10.506], [-3.383, 2.39, 10.483], [0.001, 2.39, 10.484], [-5.058, 2.39, 12.084], [-1.692, 2.39, 12.069], [-8.463, 2.39, 12.085], [-5.04, 4.78, 12.107], [-1.692, 4.78, 12.058], [-8.483, 4.78, 12.113], [-9.235, 4.78, 14.037], [-6.785, 4.78, 14.222], [-4.33, 4.78, 14.038], [-11.849, 4.78, 14.05], [-8.019, 7.171, 14.724], [-5.562, 7.171, 14.72], [-3.026, 7.17, 14.619], [-10.547, 7.171, 14.622], [-9.339, 5.947, 16.35], [-6.789, 5.951, 16.411], [-4.239, 5.948, 16.348], [-1.72, 5.954, 16.324], [-9.34, 3.615, 16.349], [-6.789, 3.61, 16.412], [-4.24, 3.615, 16.347], [-1.721, 3.608, 16.324], [-8.057, 4.781, 18.2], [-5.522, 4.781, 18.2], [-2.988, 4.781, 18.2], [-10.592, 4.781, 18.2], [-8.057, 7.171, 18.2], [-5.522, 7.171, 18.2], [-2.988, 7.171, 18.2], [-10.592, 7.171, 18.2], [-9.325, 5.976, 19.98], [-6.79, 5.976, 19.98], [-4.255, 5.976, 19.98], [-1.72, 5.976, 19.98], [-9.325, 3.586, 19.98], [-6.79, 3.586, 19.98], [-4.255, 3.586, 19.98], [-1.72, 3.586, 19.98]]}, "notes_on_the_results": {"warnings": ["The first layer's atoms have moved sideways against one another by 0.6 Å in rms, so that layer has turned or rearranged under the rest of the film, and the results are for that structure. In PET-MAD this placing takes 1.36 J/m² to part, against a median of 1.36 for all 16.", "Relaxed from where they part, the two sides would give 1.79 J/m². The work to part is less, since a side lies lower when it's relaxed as it was first made."]}, "run_times": ["search of a film's placings with PET-MAD (62 atoms): 41 s on 16 vCPUs (Intel Xeon).", "r²SCAN+rVV10 relaxation of a slab, 5 runs (30 to 62 atoms): 22 to 126 s each on 16 vCPUs (AMD EPYC).", "r²SCAN+rVV10 levels of a slab (62 atoms): 92 s on 16 vCPUs (AMD EPYC)."]}